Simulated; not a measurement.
{"formula": "LiAlSe2", "space_group": "Pna2_1", "property": "Bader charges", "method": {"name": "r²SCAN, with Bader's analysis of the density", "program": "our DFT code", "known_error": "In our tests on over 100 crystals, our DFT code's and VASP's mean charges of an element differed by 0.01 e in the median, and by about 0.3 e at most, in perchlorates, where our DFT code's match a calculation with all the electrons."}, "notes": ["A Bader charge is not an oxidation state: in a salt it's usually smaller, and in an alloy it also counts how the atoms share the space.", "Our own script averages the atoms' charges, and gives any maximum of the density on a bond between two like atoms of a non-metal or metalloid to those atoms.", "The remaining notes are on the crystal's structure and ground state.", "The gap in r²SCAN is typically 20 to 30% too narrow, by our tests."], "structure": {"cell": {"a": 6.855, "b": 8.284, "c": 6.563}, "sites": [["Li", "4a", 0.0865, 0.1221, 0], ["Al", "4a", 0.0733, 0.626, 0.0037], ["Se", "4a", 0.0644, 0.616, 0.3692], ["Se", "4a", 0.0943, 0.1369, 0.39]], "relaxed_in": "r²SCAN", "starting_structure": "a measured one from the Crystallography Open Database"}, "values": {"mean_charges_e": {"Li": 0.88, "Al": 2.24, "Se": -1.56}, "mean_basin_volumes_Å3": {"Li": 3.9, "Al": 6.2, "Se": 41.5}}, "ground_state": {"method": "r²SCAN", "program": "our DFT code", "energy_above_hull_meV_per_atom": 0, "magnetic_order": "none"}, "run_times": {"this_property": ["Our DFT code, r²SCAN single point with Bader charges (16 atoms, 96 k-points): 32 s on 4 vCPUs (AMD EPYC)."]}}